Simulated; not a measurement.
{"formula": "Mg2Al7", "space_group": "P-31m", "property": "electric field gradients and quadrupole couplings", "method": {"name": "r²SCAN", "program": "dft", "known_error": "In our tests on 74 crystals, 83 quadrupole couplings of various elements lay typically 10% from the measured ones, and within 25% four times in five, though small ones can be far off."}, "notes": ["The gradients are for atoms at rest. Vzz is the tensor's principal value of largest size. A coupling is the size of eQVzz/h, for the isotope's tabulated quadrupole moment Q (Stone, IAEA, INDC(NDS)-0833, 2021). A site's number counts its element's sites in the structure's order."], "caution": "Some of these results are doubtful; see the notes after them.", "structure": {"cell": {"a": 5.027, "c": 7.106}, "sites": [["Mg", "2c", "1/3", "2/3", 0], ["Al", "1a", 0, 0, 0], ["Al", "6k", 0.329, 0, 0.3404]], "relaxed_in": "r²SCAN", "starting_structure": "a calculated one from the Alexandria database"}, "values": {"sites": {"Mg": {"Vzz_1e21_V_per_m2": 0.04, "asymmetry": 0.0, "isotope": "25Mg", "quadrupole_coupling_size_MHz": 0.208, "highest_NQR_line_MHz": 0.062}, "Al1": {"Vzz_1e21_V_per_m2": 1.05, "asymmetry": 0.0, "Vzz_axis": "along c", "isotope": "27Al", "quadrupole_coupling_size_MHz": 3.72, "highest_NQR_line_MHz": 1.12}, "Al2": {"Vzz_1e21_V_per_m2": -0.5, "asymmetry": 0.26, "Vzz_axis": "at 31° to its shortest bond (to Al)", "isotope": "27Al", "quadrupole_coupling_size_MHz": 1.76, "highest_NQR_line_MHz": 0.522}}}, "ground_state": {"method": "r²SCAN", "program": "dft", "energy_above_hull_meV_per_atom": 38, "magnetic_order": "none"}, "notes_on_the_results": {"notes": ["By Löwdin's projections, Al1's p orbital along the axis of Vzz holds 0.69 electrons, and the two across it 0.98 each on average; Al2's p orbital along the axis of Vzz holds 0.82 electrons, and the two across it 0.69 each on average. These counts move charge from anions to cations, so they compare only between sites with like neighbours, and to about 0.03 electron. In our tests such counts followed large changes of a gradient, but not always those of about 10%.", "At Mg, a coarser mesh of k-points may change the gradient by up to a quarter, or by 0.04 × 10²¹ V/m² where it is small."]}, "run_times": {"this_property": ["r²SCAN single point with electric field gradients, 2 runs (9 atoms): 4 s (1,296 k-points) and 7 s (3,072 k-points) on 16 vCPUs (AMD EPYC).", "r²SCAN single point (9 atoms, 700 k-points): 9 s on 4 vCPUs (AMD EPYC).", "Together these used 3.5 vCPU-minutes."]}}